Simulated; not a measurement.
{"formula": "TaB2", "space_group": "P6/mmm", "property": "surface energy and work function", "of": {"face": "(1 0 -1 0)", "termination": "half a plane of Ta, with B at 0.89 Å beneath it as cut"}, "method": {"name": "r²SCAN on a slab", "program": "dft", "known_error": "In our r²SCAN tests, work functions were 0.2 eV too low on average and up to 0.7 (37 faces of 16 crystals), and five elements' mean surface energies within 21% of measurement; compounds' are untested."}, "notes": ["The surface stress is rough: in our test on one face of a metal, it went from 0.8 to 1.9 N/m with the mesh and the thickness.", "The cut leaves half of one plane on each side, and a face that ends in a whole plane can have very different values.", "The slab is bare and stoichiometric. A learned potential (PET-OMat) chose its cut and starting positions, from which r²SCAN relaxed it. A reconstruction may have been missed, and no other thickness was tried.", "The values leave out spin–orbit coupling."], "values": {"surface_energy_J_per_m2": 2.55, "work_function_eV": 3.89, "tensile_surface_stress_averaged_over_directions_N_per_m": 3.8, "outer_atoms_move_out_from_slab_middle_A": {"Ta": -0.22}}, "measured": ["Measured on TaB2 (P6/mmm): work function 4.09 eV (298 K).", "Measured on TaB2 (P6/mmm): work function 4.06 eV (extrapolated to 0 K from linear high-temperature dependence)."], "structure": {"cell": {"a": 3.09, "c": 3.306}, "sites": [["Ta", "1a", 0, 0, 0], ["B", "2d", "1/3", "2/3", 0.5]], "relaxed_in": "r²SCAN", "starting_structure": "a measured one from the Crystallography Open Database", "slab": {"atoms": 36, "thickness_A": 16.1, "surface_cell": {"a": 3.09, "b": 6.61, "gamma": 90.0}}}, "ground_state": {"method": "r²SCAN", "program": "dft", "energy_above_hull_meV_per_atom": 64, "magnetic_order": "none"}, "notes_on_the_results": {"notes": ["The cut breaks 58.7 Ta–B (2.43 Å), 29.4 Ta–Ta (3.09 to 3.31 Å) and 9.8 B–B (1.78 Å) bonds per nm², for the two new faces together."]}, "run_times": {"this_property": ["The learned potential PET-OMat, first guess at the structure, which DFT may not use (3 atoms): 9 s on 4 vCPUs (AMD EPYC).", "The learned potential PET-OMat, screening and relaxations of candidate slabs, 3 runs (at most 112 atoms): from 18 s (1 face) to 98 s (12 faces) on 16 vCPUs, summing to 2.5 min.", "r²SCAN relaxation in a fixed cell, 3 runs (cell with vacuum): from 13 s (15 atoms, 144 k-points, 3 steps) to 98 s (36 atoms, 72 k-points, 5 steps) on 16 vCPUs, summing to 3.4 min.", "r²SCAN single point, 2 runs (cell with vacuum): 29 s (24 atoms, 324 k-points) and 33 s (36 atoms, 162 k-points) on 16 vCPUs (AMD EPYC).", "r²SCAN single point, 4 runs: from 2 s (3 atoms, 6,480 k-points) to 21 s (3 atoms, 10,368 k-points) on 4 vCPUs (AMD EPYC), summing to 49 s.", "Together these used 1.9 vCPU-hours.", "These runs were for 3 cuts of its faces together."]}}